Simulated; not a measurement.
{"formula": "Zn2VN3", "space_group": "Cmc2_1", "property": "point defect", "of": {"defect": "C on N's site", "site": ["N", "4a", 0, 0.3548, 0.8453]}, "method": {"name": "r²SCAN supercell at one k-point, searched from several starting structures in PBEsol, relaxed in VASP, given its energies by single points in our DFT code, corrected for its size, and set against HSE06's band edges", "program": "VASP 6.6.1 for the supercells' structures, with our DFT code for their energies, our DFT code for the band edges and the permittivity, and pydefect 0.10.1 for the correction", "known_error": "Twenty-four acceptors' levels were 0.26 eV from measured ones on average, and mostly too deep; formation energies were 0.5 eV off for Schottky and Frenkel pairs, nearly all in halides, and a like calculation of neutral oxygen vacancies was 0.8 eV off. All those tests but the oxygen vacancies' had VASP's energies for the supercells, and not our DFT code's. The cells weren't relaxed again in our DFT code, which would usually change the energies only slightly. A capture's relaxation and emission peak are more sensitive to that."}, "notes": ["Only the nearest neighbours are listed, so longer bonds may be left out.", "The remaining notes are on the crystal's structure and ground state.", "The gap in r²SCAN is typically 20 to 30% too narrow, by our tests."], "caution": "Some of these results are doubtful; see the notes after them.", "structure": {"cell": {"a": 9.475, "b": 5.555, "c": 5.225}, "sites": [["Zn", "8b", 0.1665, 0.1642, 0], ["V", "4a", 0, 0.337, 0.4885], ["N", "4a", 0, 0.3548, 0.8453], ["N", "8b", 0.1524, 0.1803, 0.3869]], "relaxed_in": "r²SCAN", "starting_structure": "a calculated one from the Materials Project"}, "values": {"host_band_gap_eV": 2.35, "stable_charges": null, "transition_levels": [{"charges": "+3/+1", "above_valence_band_eV": null, "below_conduction_band_eV": null}, {"charges": "+1/0", "above_valence_band_eV": null, "below_conduction_band_eV": null}, {"charges": "0/-1", "above_valence_band_eV": 0.94, "below_conduction_band_eV": 1.4}], "formation_energy_with_fermi_level_at_valence_band_top_eV": {"+3": null, "+2": null, "+1": null, "0": 3.11, "-1": 4.06}, "formation_energy_with_fermi_level_in_mid_gap_eV": 2.88, "growth_for_these_energies": {"chemical_potentials_from_elements_at_0_K_eV": {"C": 0.0, "N": -0.43}, "in_equilibrium_with": ["elemental C", "elemental Zn", "solid VN from the Materials Project"]}, "unpaired_electrons": {"+3": null, "+1": 0, "0": 1, "-1": 0}, "capture_of_a_carrier": {"charge_before": 0, "captures": "electron", "zero_phonon_line_eV": 1.4, "relaxation_energy_eV": 0.22, "mean_phonon_energy_meV": 65, "huang_rhys_factor": null, "classical_barrier_to_nonradiative_capture_eV": null, "emission_peak_if_radiative_eV": 1.18, "emission_width_at_300_K_eV": 0.3}}, "ground_state": {"method": "r²SCAN", "program": "our DFT code", "energy_above_hull_meV_per_atom": 0, "magnetic_order": "none"}, "notes_on_the_results": {"notes": ["Charges from +3 to −1 were calculated, in a supercell of 72 atoms whose images lie 9.5 Å apart. There, at one mean-value k-point, away from Γ, VASP relaxed 17 defect structures with PBEsol, and then, with r²SCAN, the best at each charge that the defect held. A relaxation stops, often at its first step in the second functional, once it is predicted to gain under 4 meV more in the first or 8 meV in the second, and that gain is counted. One that runs out of steps may have up to 50 meV left. The size correction (after Kumagai and Oba) uses a static permittivity of 14.6 to 17.3 by axis. Of two sites it is on the one that is lowest at a charge of −1, by 0.12 eV in PBEsol. Its other charges were started only there, and on another site its levels may differ.", "Aligned by the mean electrostatic potential, HSE06's valence-band top lies 0.55 eV below r²SCAN's, and its conduction-band bottom 0.35 eV above r²SCAN's, whose gap is 1.44 eV with the supercell's settings. Unless it is said below, a deep level stays put while those edges move, so its depth changes by that edge's shift.", "The formation energies and levels are from single points in our DFT code with r²SCAN, at the same k-point, on the structures that VASP relaxed: the perfect cell's and the defect's at charges of +3, +2, +1, 0 and −1. The elements' energies are our DFT code's too, as the chemical potentials are. The structures, the spins, the orbitals that decide which states count and the relaxation that follows a capture are VASP's. So are r²SCAN's own gap and band edges above.", "At a charge of −1, it has 2 V at 1.89 Å and 2 Zn at 2.03 Å, where N had 2 V at 1.87 Å and 2 Zn at 2.06 Å. At a charge of 0, with one unpaired electron, it has 2 V at 1.91 Å and 2 Zn at 2.07 Å, where N had 2 V at 1.87 Å and 2 Zn at 2.06 Å. At a charge of +3, it has 1 N at 1.28 Å, where N had 2 V at 1.87 Å and 2 Zn at 2.06 Å (of which 2 Zn are now 2.41 to 3.08 Å away and 2 V are now 2.10 to 2.20 Å away), and lies 0.9 Å off the site, and one N atom has moved 0.9 Å towards the defect's site.", "At a charge of +1 it or the atoms near it can rearrange, but the best such structure that was found misses being stable by 0.56 eV where it comes nearest: it has 1 N at 1.45 Å, 2 V at 1.92 to 2.02 Å and 2 Zn at 2.09 to 2.23 Å, where N had 2 V at 1.87 Å and 2 Zn at 2.06 Å, and lies 0.5 Å off the site, and one N atom has moved 1.1 Å towards the defect's site.", "By these energies the crystal can't form from N₂ at 1000 K and 1 bar (−1.03 eV for N), so the growth that needs the least of that gas is taken, whether or not it is the best.", "At a charge of 0 the defect can capture an electron from the conduction-band bottom, which frees 1.40 eV. The atoms then move, by 0.8 amu^½ Å in mass-weighted distance, and give 0.22 eV to phonons, so the emission peaks at 1.18 eV. Of that relaxation, 0.11 eV is the correction for the cell's size, mostly for the ions' polarisation beyond it. The motion and its forces are only those within the cell. By the forces that set off that motion, the phonons' mean energy is 65 meV. That makes the band 0.28 eV wide at half its height in the cold, and 0.30 eV at 300 K. The classical barrier to capture and the Huang–Rhys factor are too sensitive to the small forces that were left on the initial structure to be given. Any error in HSE06's gap passes into these energies. Stiff modes rule the phonons' mean energy, so a Huang–Rhys factor made from it would be a lower bound. In our tests in GaN, this method's emission peaks were 0.15 to 0.9 eV too low.", "The closed shell at a charge of +1 came out unstable beside a stable open one, from whose structure it wasn't started. So a lower form or spin of it may have been missed, and its energy and levels aren't settled.", "These numbers aren't settled, and are only for information. With the Fermi level at the valence-band top, the formation energy came out at 2.95 eV at a charge of +1.", "With two or more holes, this defect may have a lower structure than the search found, since the atoms around it can then bond or move in more ways than were tried. So the values that this is likeliest to change aren't given, and the others are for the structures that were found."]}, "run_times": {"this_property": ["Our DFT code, r²SCAN single point (12 atoms, 72 k-points): 14 s on 4 vCPUs (Intel Xeon).", "Our DFT code, HSE06 single point with band energies (12 atoms, 5×5×5 k-mesh, bands at 5 k-points): 86 s on 16 vCPUs (AMD EPYC).", "Our DFT code, r²SCAN single point with band energies (12 atoms, 126 k-points, bands at 4 k-points): 11 s on 4 vCPUs (Intel Xeon 6975P-C).", "Our DFT code, r²SCAN DFPT Γ-point phonons, permittivity and Born charges with their ground state (12 atoms, 5×5×5 k-mesh, further k-points of its own for the field's response): 2.1 min on 4 vCPUs (Intel Xeon 6975P-C).", "pydefect, finite-size charge corrections, 20 runs: 2 to 3 s each on 4 vCPUs, summing to 46 s.", "Our DFT code, r²SCAN single point, 6 runs (72 atoms, 1 k-point): from 17 s (charged cell) to 37 s (spin-polarised, charged cell) on 4 vCPUs (Intel Xeon), summing to 2.5 min.", "Its runs, timed or not, include those on the perfect crystal, and any on an element, but not those behind its hull of competing phases."]}}